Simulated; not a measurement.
{"material": "amorphous B₅₆N₄₄ at 2.359 g/cm³", "family": "covalent amorphous films", "design": {"base": "B", "second": "N", "second_percent": 44, "third": null, "third_percent": 0, "fourth": null, "fourth_percent": 0, "packing": 68}, "nominal_atomic_percent": {"B": 56.0, "N": 44.0}, "method": "One cell of this glass, which learned potentials quenched from the melt and DFT then relaxed. One cell's values scatter about the glass's. Springs hindered gas molecules from forming while it was hot, and where there is Si they also hinder any O from bonding to C or H. The density is an input. So fast a quench leaves far more dangling bonds than a real film has, and the composition may really crystallise or unmix. VASP then calculated the cells in r²SCAN+rVV10 at one k-point, without spin. A learned potential proposes how the ions follow a strain or a field, and directions in which it slides are pinned. That can leave one cell's modulus a fifth too high. The moduli are Voigt's averages, an upper bound. Neighbours are counted within 0.4 Å of the sum of their covalent radii but not across four-membered rings, and their means are over the atoms other than hydrogen. The mean bond length averages each kind of bond's median, and leaves out bonds to hydrogen. The formation energy is from the elements' crystals and molecules, with no correction. The electrons' responses are plain r²SCAN's. The spectrum is of independent electrons on a finer mesh, with the empty bands raised by HSE06's shift. The index is at 633 nm, from ε∞ in a finite field, with that spectrum's dispersion.", "check_against_measurements": {"summary": "Against measurements on deposited films, at their measured densities, this method's mean error, and its root-mean-square error in a change, were: Young's modulus 15% high and 31% (9 cases, and 4 with no value); index 31% high and 76% (10 cases, and 7 with no value); dielectric constant κ 4% low and 23% (13 cases, and 1 with no value). Over amorphous materials of all sorts, they were 1% high and 2% for 50 bond lengths, and 1% high and 13% for 53 coordination numbers. The index did no better than predicting no change. No formation energy or thermal conductivity was compared.", "properties": {"Young's modulus": {"bar": "missed, with an error in a change of 31%, against a bar of 22% and 143% for predicting no change", "least_change_taken_as_resolved": "37%"}, "dielectric constant κ": {"bar": "missed, with an error in a change of 23%, against a bar of 15% and 40% for predicting no change", "least_change_taken_as_resolved": "27%"}, "mean bond length": {"bar": "missed, with an error in a change of 2.7% among films, against a bar of 2% and 22% for predicting no change", "least_change_taken_as_resolved": "4%"}, "mean coordination number": {"bar": "missed, with an error in a change of 13% (15% among films), against a bar of 10% and 69% for predicting no change", "least_change_taken_as_resolved": "17%"}}, "failed": {"refractive index": "an error in a change of 76%, against a bar of 3.5% and 18% for predicting no change"}}, "atoms_in_the_cell": {"B": 56, "N": 44}, "density_g_per_cm3": 2.359, "youngs_modulus_gpa": 220.255, "mean_coordination": 3.28, "mean_bond_length_angstrom": 1.499, "formation_energy_ev_per_atom": -0.771, "pressure_gpa": 4.145, "static_dielectric_constant": 7.605, "refractive_index": 2.269, "bulk_modulus_gpa": 179.188, "shear_modulus_gpa": 85.032, "electronic_dielectric_constant": 5.134, "hse06_gap_between_levels_at_gamma_ev": 1.446, "failures": [], "structure_from_the_learned_potential": {"cubic_cell_side_angstrom": 9.51, "positions_angstrom": {"B": [[6.862, 1.183, 5.355], [1.821, 0.603, 6.107], [8.421, 6.446, 2.738], [4.433, 0.81, 5.608], [9.335, 6.054, 0.561], [3.612, 5.745, 0.334], [3.659, 0.143, 3.506], [2.422, 4.439, 4.628], [0.666, 3.199, 3.805], [1.062, 2.86, 7.577], [3.531, 3.672, 5.452], [8.676, 8.763, 8.227], [5.996, 6.268, 3.026], [6.841, 7.792, 8.856], [5.077, 8.422, 0.753], [6.928, 6.018, 0.869], [2.811, 4.656, 6.632], [2.953, 4.5, 1.188], [9.198, 1.755, 6.668], [4.819, 6.242, 6.689], [4.974, 5.156, 4.739], [6.378, 4.116, 6.447], [8.769, 1.745, 2.301], [0.061, 7.301, 4.539], [5.403, 1.856, 3.34], [5.377, 7.805, 4.734], [0.744, 7.858, 6.417], [7.842, 5.544, 8.261], [1.012, 5.212, 8.272], [4.718, 6.766, 0.875], [3.018, 6.497, 8.34], [3.155, 2.574, 4.095], [5.61, 2.769, 8.517], [1.663, 8.511, 8.55], [6.164, 8.737, 6.758], [7.12, 7.689, 4.47], [0.426, 0.215, 0.729], [8.992, 9.383, 5.338], [1.993, 5.656, 0.047], [7.662, 2.951, 4.168], [0.428, 5.069, 5.808], [3.364, 2.413, 8.228], [3.66, 8.496, 6.951], [1.593, 1.199, 2.696], [4.582, 1.415, 0.826], [1.359, 6.637, 2.377], [3.736, 7.166, 3.544], [4.071, 3.018, 6.826], [7.531, 0.146, 0.751], [3.05, 5.0, 2.754], [2.216, 3.617, 0.182], [2.8, 9.378, 1.171], [3.954, 4.132, 3.844], [7.9, 3.217, 8.312], [8.402, 4.477, 6.078], [6.624, 2.213, 1.116]], "N": [[4.173, 1.376, 4.166], [5.778, 6.052, 1.66], [7.473, 3.799, 5.292], [0.425, 1.048, 1.902], [5.469, 3.17, 7.154], [6.582, 1.928, 4.149], [2.021, 2.672, 8.71], [3.292, 0.241, 6.292], [1.111, 6.376, 1.005], [2.593, 0.199, 2.555], [7.299, 8.457, 7.622], [5.692, 5.344, 5.961], [7.562, 4.44, 7.397], [1.144, 1.786, 6.498], [2.879, 7.921, 7.981], [1.012, 4.393, 4.54], [9.067, 2.548, 7.875], [8.734, 9.403, 0.007], [7.589, 1.306, 1.647], [6.829, 2.878, 9.299], [3.588, 5.721, 7.232], [5.805, 0.465, 6.015], [8.294, 1.037, 5.801], [1.801, 2.312, 3.546], [8.228, 5.95, 1.427], [8.838, 2.786, 3.341], [4.953, 7.751, 6.524], [2.692, 6.469, 2.955], [1.684, 9.201, 0.283], [1.356, 4.476, 7.058], [4.921, 6.461, 4.056], [4.466, 2.108, 9.083], [8.393, 8.243, 4.764], [4.187, 9.506, 0.809], [9.199, 5.618, 8.695], [5.336, 2.087, 1.878], [4.234, 8.459, 3.905], [6.833, 6.36, 8.94], [6.497, 8.69, 0.478], [0.64, 6.644, 5.707], [0.2, 6.881, 3.179], [0.452, 8.269, 7.804], [7.267, 6.559, 3.566], [0.925, 9.089, 5.545]]}}, "structure_relaxed_by_dft": {"cubic_cell_side_angstrom": 9.51, "positions_angstrom": {"B": [[6.883, 1.177, 5.327], [1.826, 0.622, 6.106], [8.424, 6.438, 2.766], [4.462, 0.776, 5.579], [9.317, 6.077, 0.566], [3.632, 5.691, 0.283], [3.674, 0.138, 3.526], [2.391, 4.443, 4.507], [0.664, 3.197, 3.797], [1.065, 2.862, 7.547], [3.54, 3.821, 5.415], [8.676, 8.759, 8.244], [5.988, 6.259, 3.088], [6.806, 7.804, 8.865], [5.049, 8.474, 0.733], [6.909, 6.06, 0.905], [2.861, 4.611, 6.747], [3.006, 4.471, 1.124], [9.195, 1.752, 6.643], [4.848, 6.236, 6.74], [4.903, 5.116, 4.773], [6.391, 4.099, 6.41], [8.768, 1.746, 2.289], [0.068, 7.257, 4.553], [5.411, 1.851, 3.322], [5.375, 7.78, 4.8], [0.782, 7.856, 6.434], [7.823, 5.581, 8.262], [0.993, 5.174, 8.295], [4.747, 6.779, 0.867], [2.923, 6.521, 8.326], [3.215, 2.588, 4.1], [5.604, 2.747, 8.453], [1.643, 8.53, 8.571], [6.185, 8.741, 6.754], [7.131, 7.64, 4.525], [0.411, 0.146, 0.8], [9.018, 9.363, 5.327], [1.987, 5.657, 0.048], [7.668, 2.968, 4.141], [0.465, 5.059, 5.816], [3.36, 2.44, 8.209], [3.656, 8.511, 6.955], [1.575, 1.159, 2.774], [4.561, 1.429, 0.797], [1.362, 6.667, 2.367], [3.745, 7.173, 3.56], [4.061, 3.075, 6.772], [7.514, 0.173, 0.736], [3.115, 5.064, 2.675], [2.15, 3.626, 0.154], [2.772, 9.351, 1.223], [3.945, 4.086, 3.724], [7.882, 3.235, 8.284], [8.423, 4.468, 6.096], [6.603, 2.272, 1.084]], "N": [[4.201, 1.361, 4.18], [5.759, 6.139, 1.712], [7.497, 3.803, 5.285], [0.403, 0.97, 1.982], [5.477, 3.107, 7.069], [6.591, 1.943, 4.12], [2.012, 2.645, 8.704], [3.314, 0.263, 6.312], [1.105, 6.372, 1.006], [2.589, 0.168, 2.605], [7.3, 8.449, 7.633], [5.681, 5.332, 5.972], [7.561, 4.467, 7.394], [1.141, 1.792, 6.488], [2.842, 7.923, 7.963], [0.99, 4.414, 4.503], [9.038, 2.55, 7.84], [8.728, 9.323, 0.069], [7.603, 1.379, 1.562], [6.796, 2.93, 9.265], [3.64, 5.702, 7.357], [5.836, 0.447, 5.991], [8.312, 1.028, 5.761], [1.803, 2.299, 3.588], [8.213, 5.971, 1.445], [8.835, 2.808, 3.302], [4.956, 7.754, 6.548], [2.733, 6.512, 2.876], [1.673, 9.174, 0.325], [1.38, 4.447, 7.069], [4.893, 6.433, 4.107], [4.474, 2.064, 9.021], [8.406, 8.193, 4.811], [4.141, 0.012, 0.829], [9.179, 5.634, 8.707], [5.327, 2.075, 1.843], [4.262, 8.454, 3.931], [6.797, 6.373, 8.968], [6.448, 8.746, 0.442], [0.688, 6.631, 5.724], [0.21, 6.889, 3.187], [0.451, 8.29, 7.809], [7.271, 6.514, 3.618], [0.951, 9.086, 5.564]]}}, "run_times": ["melt and quenches on learned NEPs in LAMMPS, and an anneal on PET-MAD-S 1.6, 6 runs (100 atoms): 3,018 to 5,863 s each on 4 vCPUs (AMD EPYC, Intel Xeon).", "r²SCAN+rVV10 relaxation in VASP, 6 runs (100 atoms): 326 to 1,897 s each on 16 vCPUs (AMD EPYC, Intel Xeon).", "r²SCAN response to a field in VASP, 4 runs (100 atoms): 648 to 1,225 s each on 16 vCPUs (AMD EPYC).", "r²SCAN+rVV10 force constants in VASP, 4 runs (100 atoms): 297 to 523 s each on 16 vCPUs (AMD EPYC, Intel Xeon).", "r²SCAN+rVV10 elastic constants in VASP, 5 runs (100 atoms): 620 to 875 s each on 16 vCPUs (AMD EPYC).", "HSE06 levels in VASP, 4 runs (100 atoms): 44 to 73 s each on 16 vCPUs (AMD EPYC).", "r²SCAN optical spectrum in VASP, 4 runs (100 atoms): 147 to 400 s each on 16 vCPUs (AMD EPYC).", "r²SCAN response to a field in VASP (again, by damped steps, as the Born charges had missed their sum rule) (100 atoms): 1,436 s on 16 vCPUs (AMD EPYC)."]}